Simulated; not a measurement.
{"formula": "BiGaRh2S6", "space_group": "P2_1/m", "property": "orbital make-up of the electronic states", "method": {"name": "r²SCAN, with Löwdin's projections of the states", "program": "our DFT code", "known_error": "In our tests on 61 crystals, our DFT code and VASP agreed within 0.05 eV on a centre and 1 point on a share nine times in ten, but another choice of orbitals often changes a share by 10 to 60% of itself, and typically moves a centre by 0.1 eV, or by 0.3 for an early metal's d and 0.7 for a metal's p."}, "notes": ["Our DFT code projects the states on free atoms' orbitals, made orthogonal by Löwdin's method, and our own script averages over energy, so counts and shares are approximate.", "A shell's centre is the mean energy of the middle 80% of its filled states, over all its element's atoms, and its marks are the means around their 10% and 90% points. Its count includes its share of the bonds, so a formally empty shell has one too.", "Energies are from the valence-band top, and states are counted down to −12 eV, or −17 for Bi 6s, Bi 6p, Ga 4s, Ga 4p and S 3p. A shell may have gaps between its marks, so its centre is a mean and needn't be a level. Weight in a distant band can pull a mark far out, and the centre too.", "The shares of the highest filled and the lowest empty state are means over any states that are degenerate with them. Those within 0.3 eV can differ, since a flatter band nearby can outweigh that state.", "The rest of the states lies in shells that aren't named, such as most elements' outer s, or in no orbital, as between the atoms. Most metals' empty p shells aren't projected on, so their neighbours' counts and shares take in part of that weight.", "These states are calculated without spin–orbit coupling, which would split Bi 6p."], "caution": "The crystal's structure or ground state is in some doubt; see the notes after the results.", "values": {"filled_shells": {"Bi 6s": {"electrons_per_atom": 1.9, "centre_eV": -10.54, "lower_mark_eV": -14.5, "upper_mark_eV": -4.3}, "Bi 6p": {"electrons_per_atom": 2.2, "centre_eV": null, "lower_mark_eV": null, "upper_mark_eV": -1.3}, "Ga 4s": {"electrons_per_atom": 1.0, "centre_eV": -7.66, "lower_mark_eV": -14.1, "upper_mark_eV": -2.8}, "Ga 4p": {"electrons_per_atom": 1.6, "centre_eV": null, "lower_mark_eV": null, "upper_mark_eV": -1.8}, "Rh 4d": {"electrons_per_atom": 7.8, "centre_eV": -2.64, "lower_mark_eV": -5.2, "upper_mark_eV": -0.8}, "S 3p": {"electrons_per_atom": 4.5, "centre_eV": -3.4, "lower_mark_eV": -6.0, "upper_mark_eV": -1.0}}, "shares_within_0.3_eV_of_the_valence_band_top_percent": {"S 3p": 53, "Rh 4d": 38, "Bi 6s": 3, "Bi 6p": 2, "Ga 4s": 1, "Ga 4p": 1, "the rest": 3}, "shares_within_0.3_eV_of_the_conduction_band_bottom_percent": {"Rh 4d": 42, "S 3p": 30, "Bi 6p": 13, "Ga 4p": 2, "the rest": 13}, "shares_of_the_highest_filled_state_percent": {"S 3p": 46, "Rh 4d": 44, "Bi 6s": 4, "Bi 6p": 2, "Ga 4s": 1, "Ga 4p": 1, "the rest": 2}, "shares_of_the_lowest_empty_state_percent": {"Rh 4d": 44, "S 3p": 28, "Bi 6p": 12, "Ga 4p": 2, "the rest": 14}}, "structure": {"cell": {"a": 10.569, "b": 3.668, "c": 11.506, "beta": 116.11}, "sites": [["Bi", "2e", 0.097, 0.25, 0.3704], ["Ga", "2e", 0.6622, 0.25, 0.9172], ["Rh", "2e", 0.2508, 0.25, 0.7552], ["Rh", "2e", 0.4568, 0.25, 0.3543], ["S", "2e", 0.0492, 0.25, 0.7996], ["S", "2e", 0.2504, 0.25, 0.1447], ["S", "2e", 0.457, 0.25, 0.7223], ["S", "2e", 0.6343, 0.25, 0.5693], ["S", "2e", 0.6398, 0.25, 0.1034], ["S", "2e", 0.8554, 0.25, 0.3921]], "relaxed_in": "r²SCAN", "starting_structure": "a calculated one from the Open Quantum Materials Database"}, "ground_state": {"method": "r²SCAN", "program": "our DFT code", "energy_above_hull_meV_per_atom": 3, "magnetic_order": "none"}, "notes_on_the_results": {"notes": ["Part of Bi 6p lies far down, among the s bands, which pull its lower mark down to −12.7 eV, and can pull its centre too, which comes out at −4.69 eV, so neither is given as a value.", "Part of Ga 4p lies far down, among the s bands, which pull its lower mark down to −13.8 eV, and can pull its centre too, which comes out at −7.07 eV, so neither is given as a value.", "The remaining notes are on the crystal's structure and ground state.", "Spin–orbit coupling narrows the gap in r²SCAN little, if at all. In our tests on such compounds of Pb, Bi or Po, that gap was typically 20 to 30% narrower than HSE06's, which may itself be too wide."]}, "run_times": {"this_property": ["Our DFT code, r²SCAN single point with density of states (20 atoms, 72 k-points, 540-point k-mesh for the density of states): 49 s on 16 vCPUs (AMD EPYC)."]}}